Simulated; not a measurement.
{"material": "amorphous SiO₂/largely crystalline HfO₂ with an oxide layer of 50% Tm and 50% Y", "family": "dipole layers between amorphous silica and largely crystalline hafnia", "design": {"dopant": "Y", "codopant": "Tm", "share": 50}, "added_cations_1e14_per_cm2": {"Tm": 3.63, "Y": 3.63}, "method": "Learned potentials made this structure. NEP89 quenched the two films, and PET-MAD relaxed them, and then, with every mass set to 25 u, melted the middle of the stack at 5000 K, held it at 3200 K for 4.5 ps, cooled it to 1400 K in 9 ps and then to 100 K, and relaxed it. r²SCAN in our DFT code at 500 eV (PAW, Γ point, dipole correction) then relaxed it for up to 12 steps, towards 0.12 eV/Å. Atoms tagged 0 stayed where the potentials put them, and those tagged 2 moved as one body. The undoped stacks' and crystalline oxides' values were calculated beforehand in our DFT code, with the same PAW files. A threshold shift is the vacuum step of a blank, which is the same stack with a layer of HfO₂, less this stack's. The learned potential is poor for open 4f shells, so it melted Lu in place of Tm, and only the DFT relaxation tells the two apart. There Tm is trivalent, with its 4f electrons held in the core, so their levels are left out of the gap.", "check_against_measurements": "This method missed its check: for six elements, differences between mean shifts were 0.32 V off, where 0.25 was allowed and predicting no change gives 0.44. That supports a large change's direction, and not its size. The other quantities are unchecked. No measured shift was compared for Tm. Measured with Y alone, in other stacks: −0.14 V for 0.1 nm of its oxide, and −0.22 V for 0.7 nm (Zheng et al., IEEE Transactions on Electron Devices, 2022).", "limits": "There is no silicon channel, gate metal or fixed charge, and the layer was put at the interface by hand. The potentials have no explicit long-range electrostatics. PET-MAD's energies favour large dipoles more than r²SCAN's do, so it probably exaggerates differences between layers. The slab's free faces can set its gap. The melt's height is fixed by an assumed volume for each oxide, which the added thickness mostly repeats.", "note": "This is one small glass. Its step scatters from glass to glass by 0.6 to 1.2 V, depending on the layer, so only the mean of many is a prediction. A state's shares are as our DFT code divides it among the atoms, and another division would give other shares.", "caution": "Some of these results are doubtful; see the notes after them.", "zero_of_the_shifts": "The blank only adds HfO₂ to HfO₂, which should shift nothing, yet its vacuum step lies 0.26 ± 0.05 V from that of the stack with no layer, for an unknown cause. So the zero of these shifts is unsure by about that much, and those from the blank were mostly more negative than the measured ones.", "threshold_shift_of_all_cells_V": {"mean": -0.305, "standard_error": 0.077, "cells": 127, "mean_from_the_stack_with_no_layer": -0.043}, "r2SCAN": {"vacuum_step_hafnia_less_silica_eV": -1.115, "slab_gap_eV": 4.235, "highest_filled_state_shares": {"O": 0.95, "Si": 0.0, "Hf": 0.05, "Tm": 0.0, "Y": 0.0}, "lowest_empty_state_shares": {"O": 0.4, "Si": 0.0, "Hf": 0.6, "Tm": 0.0, "Y": 0.0}, "threshold_shift_V": -0.562, "largest_force_left_eV_per_angstrom": 0.057, "dopants": {"Tm": {"effective_coordination_number": 5.4, "oxygen_bond_angstrom": 2.233, "share_of_its_oxygens_on_Si": 0.45, "share_of_its_oxygens_on_Hf": 0.6}, "Y": {"effective_coordination_number": 5.01, "oxygen_bond_angstrom": 2.28, "share_of_its_oxygens_on_Si": 0.3, "share_of_its_oxygens_on_Hf": 0.65}}, "Si_O_Si_bridges": 42, "oxygens_on_one_Si": 12, "O_O_bonds": 0}, "structure_from_the_learned_potentials": {"cell_angstrom": [10.5, 10.5, 29.0], "elements": "O O O O Si O O Si Si Si O O Si O O O O Si Si O O O O O Si Si O Si O O O O O Si Si Si O Si Si Si Si O O O O O O Si O O O O O O O O O O Si Si Si O O Si O O Si O O O Si O O O Hf O O Hf O O O Hf O O Hf O Hf Hf O O O O Hf Hf Hf O O O Hf Hf O O O O O O O Hf Hf Hf Hf O O Hf Hf O O O O Hf O O Hf Hf O Hf O Hf O O O Hf O O O O O O Hf O O O O O Tm Tm O Y O Y O O Y O O Tm O Y O O O O O Tm", "tags": "01001011111001110110111010011010100000000111001001101010000100000110111021211212122221222112111221122222221111111222111112112112121212122222121111111111111111111111", "positions_angstrom": [[6.782, 2.084, 7.423], [7.658, 8.129, 10.665], [2.41, 1.189, 8.22], [6.141, 0.869, 5.183], [0.817, 6.831, 11.151], [6.708, 7.78, 6.452], [7.816, 3.015, 18.247], [10.434, 1.938, 10.896], [10.094, 4.821, 9.653], [5.262, 6.456, 16.585], [9.908, 3.184, 15.809], [4.824, 8.987, 5.304], [7.979, 6.825, 6.87], [5.089, 2.358, 11.887], [4.572, 6.177, 9.869], [0.83, 5.333, 10.567], [10.348, 5.186, 8.105], [2.484, 0.448, 9.673], [8.786, 7.323, 9.786], [9.706, 1.882, 7.826], [1.394, 1.214, 10.611], [6.332, 5.225, 16.696], [8.766, 5.699, 10.077], [5.014, 4.557, 7.62], [5.306, 0.99, 11.012], [10.426, 5.354, 6.49], [1.465, 5.712, 6.038], [10.288, 6.688, 14.135], [2.127, 9.411, 9.27], [2.702, 5.34, 8.316], [10.064, 3.286, 10.08], [10.083, 3.88, 5.933], [0.858, 5.634, 14.7], [9.359, 0.531, 8.66], [7.016, 2.098, 5.81], [4.957, 0.007, 5.911], [5.346, 5.989, 5.362], [6.513, 0.741, 8.28], [1.21, 9.049, 7.944], [5.143, 7.518, 5.971], [9.977, 2.309, 6.279], [4.742, 7.641, 12.14], [10.454, 8.245, 14.7], [10.474, 6.844, 12.537], [9.336, 6.486, 5.994], [7.905, 10.429, 8.299], [3.861, 0.398, 10.55], [2.366, 6.455, 7.189], [0.948, 1.643, 5.944], [6.438, 10.497, 11.719], [6.06, 1.368, 9.659], [7.331, 5.355, 7.059], [10.336, 7.759, 10.2], [8.602, 1.874, 5.47], [3.834, 3.666, 10.018], [1.222, 7.476, 7.734], [6.362, 3.542, 5.41], [3.753, 7.246, 6.834], [2.174, 0.802, 6.624], [3.93, 6.521, 11.353], [5.979, 4.816, 6.34], [10.334, 9.829, 8.219], [5.356, 10.391, 7.509], [4.13, 4.898, 8.937], [1.809, 9.721, 6.596], [2.388, 7.159, 11.308], [3.858, 3.509, 11.695], [3.577, 0.885, 5.804], [9.39, 0.892, 10.211], [4.04, 5.08, 12.15], [7.541, 9.2, 11.903], [8.545, 7.534, 8.19], [7.755, 5.61, 21.99], [2.526, 6.691, 20.176], [2.503, 6.729, 22.287], [6.39, 9.666, 15.733], [1.193, 1.249, 14.671], [9.505, 1.478, 22.288], [3.028, 8.351, 14.733], [7.753, 8.136, 21.798], [6.15, 1.191, 17.742], [4.253, 4.146, 23.387], [4.245, 2.889, 21.804], [6.003, 8.102, 23.75], [2.503, 1.48, 22.288], [5.712, 4.215, 19.86], [6.005, 6.728, 22.282], [4.252, 9.395, 23.385], [2.506, 5.295, 23.817], [8.429, 7.551, 17.299], [8.945, 0.498, 17.53], [0.75, 8.136, 21.801], [7.692, 4.049, 19.906], [5.468, 9.886, 17.493], [4.475, 2.707, 19.748], [6.006, 5.294, 23.81], [0.751, 2.886, 21.806], [2.549, 1.584, 20.057], [4.793, 8.467, 13.932], [6.004, 1.478, 22.287], [9.504, 2.851, 23.758], [2.501, 8.102, 23.756], [6.003, 0.042, 23.813], [2.504, 0.044, 23.814], [4.253, 0.363, 21.995], [7.753, 2.886, 21.803], [2.466, 8.427, 18.244], [0.722, 5.906, 19.544], [7.801, 0.921, 18.993], [0.694, 2.629, 19.686], [2.37, 10.487, 18.125], [1.06, 1.762, 17.909], [8.988, 9.778, 12.18], [0.753, 9.391, 23.385], [7.754, 9.39, 23.383], [9.504, 0.041, 23.815], [4.079, 3.227, 17.805], [5.635, 7.14, 15.191], [5.952, 7.11, 20.164], [7.783, 7.591, 19.296], [9.608, 7.039, 20.112], [7.754, 0.361, 21.996], [2.51, 4.406, 17.176], [4.096, 7.892, 19.594], [9.503, 8.099, 23.753], [10.293, 1.218, 16.302], [4.69, 10.473, 13.721], [7.755, 4.144, 23.383], [6.051, 1.595, 20.213], [9.502, 5.293, 23.812], [5.685, 2.208, 15.007], [0.754, 4.143, 23.39], [1.975, 4.181, 19.197], [6.002, 2.854, 23.755], [7.078, 9.51, 18.912], [0.754, 0.36, 21.995], [0.756, 5.608, 21.996], [2.502, 2.853, 23.76], [9.505, 6.727, 22.283], [4.245, 8.138, 21.8], [9.449, 1.575, 20.142], [4.252, 5.612, 21.995], [9.947, 4.284, 19.772], [4.22, 9.848, 19.203], [6.725, 0.581, 14.159], [6.004, 3.107, 16.846], [8.978, 0.184, 14.856], [8.798, 5.327, 16.792], [5.255, 7.677, 17.74], [1.68, 7.844, 16.264], [1.0, 9.948, 16.763], [8.809, 6.348, 14.758], [3.512, 1.554, 14.643], [2.739, 2.925, 12.719], [0.774, 5.866, 17.536], [8.214, 8.478, 15.388], [3.684, 5.939, 16.74], [0.057, 10.307, 13.418], [3.724, 0.313, 16.743], [10.303, 2.073, 12.487], [7.011, 8.738, 13.383], [7.86, 5.641, 18.81], [2.48, 3.401, 15.537], [0.852, 3.413, 14.09]]}, "structure_after_r2SCAN": {"cell_angstrom": [10.5, 10.5, 29.0], "elements": "O O O O Si O O Si Si Si O O Si O O O O Si Si O O O O O Si Si O Si O O O O O Si Si Si O Si Si Si Si O O O O O O Si O O O O O O O O O O Si Si Si O O Si O O Si O O O Si O O O Hf O O Hf O O O Hf O O Hf O Hf Hf O O O O Hf Hf Hf O O O Hf Hf O O O O O O O Hf Hf Hf Hf O O Hf Hf O O O O Hf O O Hf Hf O Hf O Hf O O O Hf O O O O O O Hf O O O O O Tm Tm O Y O Y O O Y O O Tm O Y O O O O O Tm", "tags": "01001011111001110110111010011010100000000111001001101010000100000110111021211212122221222112111221122222221111111222111112112112121212122222121111111111111111111111", "positions_angstrom": [[6.782, 2.084, 7.423], [7.749, 8.155, 10.642], [2.41, 1.189, 8.22], [6.141, 0.869, 5.183], [0.893, 6.842, 11.105], [6.708, 7.78, 6.452], [8.099, 3.088, 18.149], [10.465, 1.937, 10.886], [10.133, 4.824, 9.656], [5.539, 6.523, 16.518], [10.117, 3.181, 15.778], [4.824, 8.987, 5.304], [7.979, 6.825, 6.87], [5.154, 2.37, 11.868], [4.603, 6.18, 9.842], [0.891, 5.337, 10.54], [10.348, 5.186, 8.105], [2.513, 0.436, 9.668], [8.849, 7.321, 9.771], [9.706, 1.882, 7.826], [1.408, 1.173, 10.612], [6.616, 5.303, 16.647], [8.817, 5.708, 10.096], [5.014, 4.557, 7.62], [5.344, 0.984, 11.012], [10.426, 5.354, 6.49], [1.465, 5.712, 6.038], [10.445, 6.712, 14.081], [2.152, 9.403, 9.258], [2.702, 5.34, 8.316], [10.116, 3.289, 10.074], [10.083, 3.88, 5.933], [1.02, 5.638, 14.586], [9.359, 0.531, 8.66], [7.016, 2.098, 5.81], [4.957, 0.007, 5.911], [5.346, 5.989, 5.362], [6.513, 0.741, 8.28], [1.21, 9.049, 7.944], [5.143, 7.518, 5.971], [9.977, 2.309, 6.279], [4.833, 7.641, 12.121], [10.642, 8.263, 14.644], [10.544, 6.89, 12.479], [9.336, 6.486, 5.994], [7.905, 10.429, 8.299], [3.885, 0.389, 10.562], [2.366, 6.455, 7.189], [0.948, 1.643, 5.944], [6.545, 10.521, 11.645], [6.04, 1.39, 9.638], [7.331, 5.355, 7.059], [10.41, 7.753, 10.14], [8.602, 1.874, 5.47], [3.854, 3.664, 10.006], [1.222, 7.476, 7.734], [6.362, 3.542, 5.41], [3.753, 7.246, 6.834], [2.174, 0.802, 6.624], [4.009, 6.525, 11.342], [5.979, 4.816, 6.34], [10.334, 9.829, 8.219], [5.356, 10.391, 7.509], [4.13, 4.898, 8.937], [1.809, 9.721, 6.596], [2.467, 7.153, 11.279], [3.926, 3.519, 11.673], [3.577, 0.885, 5.804], [9.391, 0.924, 10.202], [4.13, 5.084, 12.13], [7.665, 9.25, 11.847], [8.545, 7.534, 8.19], [8.049, 5.683, 21.916], [2.83, 6.728, 20.106], [2.797, 6.802, 22.212], [6.583, 9.764, 15.664], [1.378, 1.242, 14.602], [9.799, 1.55, 22.214], [3.273, 8.349, 14.751], [8.047, 8.209, 21.724], [6.374, 1.275, 17.716], [4.547, 4.218, 23.312], [4.539, 2.962, 21.729], [6.298, 8.175, 23.675], [2.797, 1.553, 22.214], [6.005, 4.243, 19.778], [6.3, 6.801, 22.207], [4.547, 9.467, 23.31], [2.8, 5.368, 23.742], [8.674, 7.61, 17.245], [9.165, 0.498, 17.478], [1.044, 8.208, 21.726], [7.99, 4.093, 19.831], [5.706, 9.966, 17.438], [4.765, 2.748, 19.667], [6.301, 5.366, 23.736], [1.046, 2.959, 21.731], [2.828, 1.666, 19.994], [4.989, 8.508, 13.892], [6.299, 1.551, 22.212], [9.798, 2.923, 23.684], [2.795, 8.175, 23.682], [6.298, 0.115, 23.739], [2.799, 0.117, 23.74], [4.547, 0.436, 21.92], [8.047, 2.959, 21.728], [2.689, 8.462, 18.2], [1.011, 5.977, 19.469], [8.054, 0.97, 18.941], [0.97, 2.695, 19.613], [2.599, 10.515, 18.081], [1.284, 1.777, 17.855], [9.109, 9.825, 12.132], [1.048, 9.464, 23.311], [8.049, 9.463, 23.309], [9.799, 0.114, 23.741], [4.343, 3.299, 17.727], [5.96, 7.242, 15.148], [6.232, 7.18, 20.096], [8.062, 7.656, 19.231], [9.903, 7.114, 20.029], [8.049, 0.434, 21.922], [2.785, 4.464, 17.095], [4.375, 7.95, 19.531], [9.797, 8.172, 23.678], [10.512, 1.212, 16.255], [4.867, 10.513, 13.651], [8.05, 4.217, 23.309], [6.341, 1.647, 20.158], [9.797, 5.366, 23.738], [5.87, 2.242, 14.949], [1.049, 4.215, 23.315], [2.234, 4.242, 19.103], [6.297, 2.926, 23.68], [7.306, 9.572, 18.854], [1.049, 0.432, 21.921], [1.05, 5.681, 21.922], [2.797, 2.926, 23.686], [9.8, 6.8, 22.209], [4.539, 8.211, 21.726], [9.713, 1.653, 20.067], [4.547, 5.685, 21.921], [10.228, 4.357, 19.7], [4.448, 9.907, 19.134], [6.933, 0.65, 14.072], [6.27, 3.173, 16.769], [9.165, 0.2, 14.812], [9.056, 5.358, 16.769], [5.495, 7.738, 17.671], [1.86, 7.889, 16.231], [1.222, 9.976, 16.714], [8.986, 6.363, 14.729], [3.693, 1.563, 14.644], [2.804, 2.932, 12.673], [1.038, 5.93, 17.457], [8.355, 8.478, 15.32], [3.982, 5.962, 16.616], [0.209, 10.338, 13.359], [3.943, 0.364, 16.69], [10.362, 2.088, 12.477], [7.157, 8.779, 13.321], [8.13, 5.706, 18.778], [2.661, 3.428, 15.486], [1.015, 3.422, 14.042]]}, "notes_on_the_results": {"known_limit": "Where our DFT code holds a lanthanide's 4f shell in the core, it uses pslibrary's PAW files with an added f projector. That projector was set by agreement with VASP, so a repeat in VASP isn't wholly independent. "}, "run_times": ["melt and quench of 2 cells with the learned potential PET-MAD, 64 runs (164 atoms): 2,358 to 5,002 s each on 4 vCPUs (AMD EPYC, Intel Xeon).", "r²SCAN relaxation in our DFT code, 128 runs (164 atoms): 153 to 1,364 s each on 16 vCPUs (AMD EPYC, Intel Xeon).", "HSE06 single point in our DFT code, 4 runs (164 atoms): 832 to 1,126 s each on 16 vCPUs (AMD EPYC, Intel Xeon)."]}